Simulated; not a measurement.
{"material": "amorphous Si₉₃Al₇ oxynitride with 91% N", "nominal_atomic_percent": {"Al": 2.98, "N": 52.29, "O": 5.17, "Si": 39.57}, "how_its_cells_were_made": "The learned potential PET-MAD-S 1.6 cooled 6 melts of about 101 atoms (starting temperature 3700 to 4200 K) at 82 to 93 K/ps, with its pressure corrected to DFT's, to 45% of their starting temperature, and then to 300 K in a few ps. VASP, in r²SCAN+rVV10 without spin, then relaxed each glass's atoms and volume at 0 K. Springs kept the hot anions from pairing. So fast a quench leaves more disorder than a real glass has, and the composition may really crystallise or unmix.", "cell": "Number 4 of 6. One cell's values scatter about the glass's.", "atoms_in_the_cell": {"Al": 3, "N": 51, "O": 6, "Si": 39}, "structure": {"method": "A learned potential's quench, last relaxed in r²SCAN+rVV10 by our DFT code.", "cubic_cell_side_angstrom": 10.349, "positions_angstrom": {"Al": [[3.44, 8.69, 3.37], [3.18, 3.86, 4.63], [8.96, 1.05, 4.27]], "N": [[4.57, 7.55, 2.37], [7.34, 3.59, 1.06], [1.14, 1.05, 1.91], [7.73, 10.06, 7.64], [3.04, 8.39, 7.25], [9.43, 7.8, 2.83], [1.73, 8.55, 2.41], [2.62, 3.32, 1.65], [2.95, 5.25, 3.43], [0.12, 6.55, 7.45], [5.82, 8.72, 5.92], [1.04, 5.98, 1.7], [5.0, 6.21, 6.99], [2.99, 9.69, 9.32], [0.27, 3.68, 3.09], [5.23, 9.81, 3.12], [9.63, 4.96, 5.77], [4.25, 3.17, 7.37], [10.28, 2.78, 0.15], [2.53, 2.05, 9.61], [9.73, 1.48, 8.16], [8.28, 5.89, 1.23], [5.12, 0.97, 8.71], [2.54, 10.16, 4.11], [5.77, 5.08, 2.77], [2.08, 4.64, 9.72], [0.86, 3.44, 7.63], [6.02, 2.25, 3.13], [5.04, 3.79, 5.19], [9.3, 7.29, 9.93], [3.66, 5.72, 0.85], [2.72, 5.05, 5.99], [0.86, 6.81, 4.55], [9.75, 2.26, 5.38], [9.21, 4.53, 8.85], [6.73, 5.37, 9.37], [3.97, 0.86, 1.13], [3.62, 7.49, 4.8], [0.32, 9.25, 8.25], [7.39, 2.43, 9.1], [5.59, 9.26, 0.18], [1.8, 7.34, 9.58], [4.81, 3.41, 10.01], [4.64, 0.86, 5.46], [1.8, 0.79, 6.72], [6.68, 0.92, 1.18], [7.63, 10.11, 4.47], [8.73, 7.95, 5.63], [8.9, 1.75, 2.57], [7.4, 8.56, 1.57], [7.86, 4.16, 3.77]], "O": [[6.67, 1.99, 6.61], [10.13, 10.0, 3.97], [7.11, 7.49, 7.92], [2.47, 2.37, 4.75], [8.64, 10.11, 10.05], [4.64, 7.27, 9.23]], "Si": [[8.83, 8.85, 4.13], [9.49, 3.78, 4.51], [0.38, 1.97, 6.81], [1.27, 3.22, 9.32], [2.04, 6.09, 0.31], [7.41, 4.87, 2.19], [7.21, 9.86, 0.46], [8.42, 5.74, 9.82], [2.47, 6.3, 4.86], [5.88, 10.02, 4.75], [3.44, 4.15, 0.34], [7.37, 8.59, 6.72], [4.4, 10.34, 9.98], [6.49, 3.71, 9.93], [0.26, 7.6, 8.82], [4.22, 4.76, 6.65], [10.18, 4.83, 7.43], [4.33, 5.92, 2.38], [5.15, 2.32, 6.15], [8.7, 7.51, 1.32], [5.69, 8.58, 1.8], [1.26, 10.06, 3.04], [6.13, 3.81, 3.88], [6.76, 1.18, 8.05], [4.35, 7.77, 6.26], [3.24, 8.03, 8.93], [5.89, 6.53, 8.44], [2.87, 0.9, 5.28], [0.72, 7.28, 2.85], [9.96, 6.68, 5.79], [9.26, 10.23, 8.51], [10.3, 2.35, 1.87], [2.0, 9.79, 7.8], [4.1, 2.36, 8.86], [7.4, 2.17, 1.99], [2.49, 1.69, 1.05], [5.29, 0.96, 2.22], [1.61, 4.52, 2.47], [9.08, 2.78, 9.2]]}}, "density": {"method": "The volume that VASP's r²SCAN+rVV10 gave after the learned potential's quench.", "known_error": "It was 4% from the measured density (root mean square) in 45 oxide glasses and dense films.", "g_per_cm3": 2.98}, "thermal_conductivity": {"method": "Calculated by the harmonic theory of Allen and Feldman, in r²SCAN+rVV10 without spin, by our plane-wave PAW DFT code. That relaxed the cell's atoms again at its volume, to 0.003 eV/Å, and found its force constants by perturbation theory, at 500 eV and Γ. They were interpolated to 4×4×4 wavevectors, with the long-ranged forces of the Born charges. A mode's diffusivity sums its couplings to the others by the heat flux, and we gave that sum's delta function a Gaussian's standard deviation of 1.9 meV, which is four spacings of the lower half of the modes. The modes have Bose–Einstein statistics, and the structure is frozen at every temperature. Anharmonicity, the long free paths of sound waves, any electrons' heat and a film's interfaces are left out.", "known_error": "It usually reads low, and it failed its check on films. For about 55 bulk oxide glasses at room temperature, it gave a median 0.8 of the measured value, and 0.65 to 1.1 for eight in ten. About a quarter of those were measured as diffusivities, which we multiplied by our own heat capacities. For 19 oxide and nitride films the median was 0.8 too, but that range was 0.5 to 1.6, and it predicted the changes between one laboratory's films no better than assuming none. In–Zn and In–Ga–Zn oxides read 0.45 to 0.75, and no oxide of Hf or Zr could be checked. Other temperatures are nearly unchecked, and the cold values can be much lower still, as Si₃N₄'s was at 100 K.", "cautions": ["Some of these results are doubtful; see the notes after them."], "at_300_k_w_per_m_k": 1.48, "along_x_y_and_z_at_300_k_w_per_m_k": [1.5, 1.6, 1.35], "by_temperature_w_per_m_k": {"100 K": 0.529, "150 K": 0.87, "200 K": 1.14, "250 K": 1.33, "300 K": 1.48, "400 K": 1.69, "500 K": 1.81, "600 K": 1.88}, "notes_on_the_results": {"cautions": ["In this cell, halving or doubling the Gaussian changes the value at 100 K by 20%."]}}, "dielectric_response": {"method": "Perturbation theory in r²SCAN+rVV10 by our DFT code, on a shifted 2×2×2 mesh, with the ions' part from the harmonic modes at Γ. One soft mode can dominate that part in a cell.", "known_error": "These weren't themselves checked against measurements. In 356 oxide cells both constants were a median 2% above those of a method in VASP, whose static constant erred by about 25% against measured oxides. That one was 1.6 to 1.8 times too high for five of nine films with much La or Zr, and only 0.4 to 0.6 of the four highest measured constants, those of Nb₂O₅, SrTa₂O₆, LaLuO₃ and a bismuth borate.", "electronic_dielectric_constant": 3.9, "static_dielectric_constant": 7.65, "mean_born_charges_e": {"Al": 2.7, "N": -2.43, "O": -2.04, "Si": 3.28}}, "run_times": ["r²SCAN+rVV10 relaxation, perturbation theory with a field and Allen–Feldman sums in our DFT code (99 atoms): 265 s on 16 vCPUs (AMD EPYC)."]}